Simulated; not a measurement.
{"fragment": "C2H6", "formula": "C2H6", "face": "Mo(111)", "about": "Part of a network of reactions for the thermal atomic layer deposition of Mo on itself. The slab was cut from the crystal at rev-vdW-DF2's lattice (a = 3.149 Å), and is 9.7 Å thick, with its lowest 50% of atoms held. In rev-vdW-DF2 its surface energy is 8% above that of the lowest face that was tried, (110). In rev-vdW-DF2's tests of this slab with Cl, CO and an adatom, a finer k-mesh than the energies' moved an energy of adsorption by up to 0.03 eV (1.5%), a wider cell (where the site was the same) by 0.010 eV (0.6%), and more held layers by 0.06 eV (3.7%), where the percentages are of those energies' mean size.", "method": "Plane-wave PAW DFT. rev-vdW-DF2 made the structures and vibrations, from starts that learned potentials proposed, and r²SCAN+rVV10, optB88-vdW and RPBE are single points on those structures. optB88-vdW is close kin to rev-vdW-DF2, so their agreement shows little, and RPBE has no dispersion, so it binds large fragments too weakly. A star marks what is adsorbed. Each fragment is alone in its cell on a clean face, where a film that grows is crowded and rough. Energies are electronic, with no zero-point energy unless they say so. The slab is Mo84, with its lowest 42 atoms held, in a cell of 1.20 nm² by 27.5 Å, with a dipole correction. Its k-mesh is 2×2 shifted for structures and 3×3 shifted for energies, which are extrapolated from a Gaussian smearing of 0.2 eV. Each energy had a search for lower electronic states. rev-vdW-DF2's also tested for a magnet, and the other methods have spin only where it found one. Free molecules and solids were relaxed in rev-vdW-DF2 too, in cells and meshes of their own, and each method has one cutoff for them and the slab. Atoms count as bonded within 1.22 times the sum of their covalent radii plus 0.1 Å, and hollows of different stacking aren't told apart. Wavenumbers are with the slab held still, so by the reduced mass the stretch of a bond to one of its atoms is too low, by up to about half where that atom is much the lighter.", "search": "The learned potential PET-MAD relaxed 40 starts, which were made by docking it at random sites. It then tried 16 changes to the lowest. Another learned potential relaxed 96 more starts. DFT relaxed 5 of the proposed structures.", "known_errors": ["Against 9 binding energies of H, O and small molecules on Ru, Rh and Ir, derived from measurements, the mean absolute error was 0.33 eV (29% of the mean size) in rev-vdW-DF2, 0.49 (43%) in r²SCAN+rVV10, 0.33 (29%) in optB88-vdW and 0.29 (25%) in RPBE. In rev-vdW-DF2, all of them were too strong. RPBE's error is mostly that of NH₃ and two alkanes, which it binds too weakly or not at all. In rev-vdW-DF2, 7 differences between them of over 0.2 eV (0.61 on average) were 25% off, and 100% had the right sign. So rev-vdW-DF2 missed our pass mark (0.2 eV and 25%, with differences under 50% off and 85% right in sign). Trends between faces are barely tested. No measured case had a halogen, a precursor or a large ligand, or was on Mo or a compound.", "A random 75 early fragments were searched again, about three times as hard and from another seed. In rev-vdW-DF2 that found a state over 0.1 eV lower (3% of a mean formation energy) in 6 of them, by at most 0.8 eV. The larger ones among them had had about 50 to 65 starts on PET-MAD, where later ones have 112."], "adsorption_energy_eV": {"reaction": "C2H6(g) → C2H6*", "rev-vdW-DF2": -0.3, "r²SCAN+rVV10": -0.41, "optB88-vdW": -0.33, "RPBE": 0.15, "range": "0.56 eV, 188% of their mean size (0.11 eV without RPBE)", "signs": "differ, but only by RPBE's"}, "formation_energy_eV": {"reaction": "2 CH4(g) → C2H6* + H2(g)", "rev-vdW-DF2": 0.41, "r²SCAN+rVV10": 0.39, "optB88-vdW": 0.38, "RPBE": 0.97, "range": "0.59 eV, 110% of their mean size (0.03 eV without RPBE)", "signs": "agree"}, "desorption": {"about": "Whole, by detailed balance with an ideal gas, assuming that every collision sticks with no barrier, on 15 sites a nm². It may react sooner. The adsorbate's atoms vibrate harmonically on a rigid slab, with imaginary modes and those under 50 cm⁻¹ raised to that, which understates the entropy of what is loosely bound.", "°C": [200, 300, 400], "rev-vdW-DF2_zero_point_change_on_adsorbing_eV": 0.01, "free_energy_of_adsorption_at_10_Pa_eV": {"rev-vdW-DF2": [0.7, 0.9, 1.09], "r²SCAN+rVV10": [0.59, 0.79, 0.99], "optB88-vdW": [0.67, 0.86, 1.06]}, "log10_rate_constant_per_s": {"rev-vdW-DF2": [11.6, 12.0, 12.3], "r²SCAN+rVV10": [10.5, 11.1, 11.5], "optB88-vdW": [11.3, 11.7, 12.0], "range": [1.1, 0.9, 0.8]}, "unbound_at_this_structure_or_too_weakly_bound_for_a_rate_in": ["RPBE"]}, "in_rev-vdW-DF2": {"bonded": "no bond to the slab", "bonds_to_the_slab_Å": "none, and the nearest contact is 2.35 Å", "own_bonds_Å": {"C1–H2": 1.1, "C1–H3": 1.1, "C1–H4": 1.1, "C1–C5": 1.52, "C5–H6": 1.12, "C5–H7": 1.12, "C5–H8": 1.1}, "bader_charge_e": -0.05, "bader_charges_e": {"C1": 0.03, "H2": -0.01, "H3": -0.0, "H4": -0.0, "C5": -0.04, "H6": -0.03, "H7": -0.03, "H8": 0.02}, "work_function_eV": {"clean": 4.27, "with_it": 3.92}, "largest_move_of_a_slab_atom_Å": 0.04, "wavenumbers_cm-1": "21 34 61 68 157 170 414 778 804 981 1156 1173 1310 1369 1438 1443 1450 1464 2761 2812 2936 2982 3003 3015", "structure_Å": "C1 0.00 0.00 3.42; H2 0.54 0.60 2.67; H3 0.75 -0.49 4.06; H4 -0.59 0.69 4.05; C5 -0.90 -1.03 2.76; H6 -1.70 -0.54 2.14; H7 -0.32 -1.76 2.15; H8 -1.46 -1.65 3.48"}, "run_times": ["a search for a fragment's poses with the learned potential PET-MAD (92 atoms): 200 s on 16 vCPUs (Intel Xeon).", "relaxations with a learned potential, and not DFT (92 atoms): 16 s on one shared H100.", "rev-vdW-DF2 relaxation of a slab, 6 runs (84 to 92 atoms): 71 to 788 s each on 16 vCPUs (AMD EPYC, Intel Xeon).", "rev-vdW-DF2 single point on a slab, with a search for lower electronic states, 3 runs (84 to 92 atoms): 73 to 595 s each on 16 vCPUs (AMD EPYC, Intel Xeon).", "r²SCAN+rVV10 single point on a slab, with a search for lower electronic states, 2 runs (84 to 92 atoms): 220 to 236 s each on 16 vCPUs (AMD EPYC).", "optB88-vdW single point on a slab, with a search for lower electronic states, 2 runs (84 to 92 atoms): 70 to 244 s each on 16 vCPUs (AMD EPYC, Intel Xeon).", "RPBE single point on a slab, with a search for lower electronic states, 2 runs (84 to 92 atoms): 80 to 82 s each on 16 vCPUs (AMD EPYC).", "rev-vdW-DF2 force constants of an adsorbate by finite differences in the DFT code, 2 runs (92 atoms): 564 to 612 s each on 16 vCPUs (AMD EPYC)."]}